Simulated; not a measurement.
{"series": "Quadrupole couplings: perfect cells of amorphous InGaZnO₄", "what_changes": "its density, by the room that its melt was given", "about": "These values are gathered from the members' own records, and the series may have further members that aren't given here. A pair of members is compared in the methods that have both. The methods disagree on it if two put it in opposite orders, each by more than any stated margin, and it's otherwise too close to tell if one is within that margin. Signs are counted likewise. A percentage is null where the mean size is within the margin. Agreement between methods doesn't show that they're right.", "quantities": [{"quantity": "the mean over a film of the mean size of ¹¹⁵In's C_Q over a cell's atoms, in MHz", "methods_and_checks": ["Plane-wave PAW DFT in VASP 6.6.1, with the potentials In_d, Ga_d_GW, Zn, O and H, at 450 eV, in a periodic amorphous cell of about 72 metal atoms, made self-consistent at the one k-point (¼, ¼, ¼). Each run begins with a rough one in PBEsol, which in a charged cell gives a BRMIX warning, as it starts from neutral atoms. Every run is a single point at a structure that r²SCAN relaxed in our DFT code, in a cell that a learned potential had quenched. r²SCAN and LAK are meta-GGAs, and HSE06 is a screened hybrid. A quadrupole coupling, as NMR sees it, is C_Q = eQV_zz/h, where V_zz is the largest principal value in size of the electric field gradient at the nucleus, with the atoms at rest and no spin. η is that tensor's asymmetry, from 0 to 1, and near 1 the sign of C_Q means little. Q is 2.85783 for ²H, −25.58 for ¹⁷O, 772 for ¹¹⁵In, 107 for ⁷¹Ga and 122 for ⁶⁷Zn, in mb (Pyykkö, Mol. Phys. 116, 1328, 2018), the last good to 8%. The cores are frozen, so their polarisation is left out. Semicore r²SCAN frees the s and p shells under the metals' d shells, with their _sv_GW potentials at 520 eV. In, Ga and Zn count as bonded to O within 2.65, 2.35 and 2.5 Å, and to H within 2.45, 2.2 and 2.25, and H to O within 1.3. Against PySCF's r²SCAN with all electrons in 11 small molecules, the gradients at In, Ga and Zn were on average 10 to 12% too small with the usual potentials, and 2 to 4% with semicore ones, which free the next s and p shells. With either they were about 4% too small at O, and 3% too large at H. In four cells of amorphous InGaZnO₄, semicore potentials raised In's by 10%, Ga's by 9% and Zn's by 4%. No value here is corrected for that. In five defects' cells with the usual potentials, a cutoff of 600 eV or four k-points moved an element's in r²SCAN by under 1% on average. No larger cell was tried, and no second code has repeated a film. Against seven measured couplings of Zn, Ga and O in crystalline oxides and hydroxides, r²SCAN's median miss was 20%, which misses our bar of 15%, LAK's 20% and HSE06's 18%. r²SCAN's were 20 to 26% too small at three Ga, 43% at the one Zn, and up to 17% too large at three O. With semicore potentials, which we tried afterwards, its median miss was 18%. We found none at In or H, or in a film. The methods share their atoms, so they can agree on a difference that is only the sample's scatter."], "members": [{"member": "5.84 g/cm³, cooled at 10 K/ps", "note": "Over 8 values, with a standard error of about 5.", "r²SCAN": 200.0, "LAK": 198.0, "HSE06": 211.0, "semicore r²SCAN": 218.0}, {"member": "5.53 g/cm³, cooled at 10 K/ps", "note": "Over 8 values, with a standard error of about 5.", "r²SCAN": 206.0, "LAK": 203.0, "HSE06": 217.0, "semicore r²SCAN": 224.0}, {"member": "5.24 g/cm³, cooled at 10 K/ps", "note": "Over 8 values, with a standard error of about 3.", "r²SCAN": 217.0, "LAK": 215.0, "HSE06": 230.0, "semicore r²SCAN": 237.0}, {"member": "4.75 g/cm³, cooled at 10 K/ps", "note": "Over 8 values, with a standard error of about 8.", "r²SCAN": 223.0, "LAK": 220.0, "HSE06": 236.0, "semicore r²SCAN": 244.0}], "agreement": {"margin": 12.0, "all methods": {"on_each_member's_sign": {"agree": 4, "disagree": 0}, "on_each_pair's_order": {"agree": 3, "disagree": 0, "too_close_to_tell": 3}}, "LAK against r²SCAN": {"on_each_member's_sign": {"agree": 4, "disagree": 0}, "on_each_pair's_order": {"agree": 3, "disagree": 0, "too_close_to_tell": 3}, "mean_difference": -2.5, "mean_absolute_difference_as_percent_of_the_mean_size": 1.2, "mean_absolute_difference_in_changes_between_members_as_percent_of_their_mean_size": 5.0}, "HSE06 against r²SCAN": {"on_each_member's_sign": {"agree": 4, "disagree": 0}, "on_each_pair's_order": {"agree": 3, "disagree": 0, "too_close_to_tell": 3}, "mean_difference": 12.0, "mean_absolute_difference_as_percent_of_the_mean_size": 5.7, "mean_absolute_difference_in_changes_between_members_as_percent_of_their_mean_size": 10.0}, "semicore r²SCAN against r²SCAN": {"on_each_member's_sign": {"agree": 4, "disagree": 0}, "on_each_pair's_order": {"agree": 3, "disagree": 0, "too_close_to_tell": 3}, "mean_difference": 19.2, "mean_absolute_difference_as_percent_of_the_mean_size": 9.1, "mean_absolute_difference_in_changes_between_members_as_percent_of_their_mean_size": 13.7}}}, {"quantity": "the mean over a film of the mean size of ¹⁷O's C_Q over a cell's atoms, in MHz", "methods_and_checks": ["Plane-wave PAW DFT in VASP 6.6.1, with the potentials In_d, Ga_d_GW, Zn, O and H, at 450 eV, in a periodic amorphous cell of about 72 metal atoms, made self-consistent at the one k-point (¼, ¼, ¼). Each run begins with a rough one in PBEsol, which in a charged cell gives a BRMIX warning, as it starts from neutral atoms. Every run is a single point at a structure that r²SCAN relaxed in our DFT code, in a cell that a learned potential had quenched. r²SCAN and LAK are meta-GGAs, and HSE06 is a screened hybrid. A quadrupole coupling, as NMR sees it, is C_Q = eQV_zz/h, where V_zz is the largest principal value in size of the electric field gradient at the nucleus, with the atoms at rest and no spin. η is that tensor's asymmetry, from 0 to 1, and near 1 the sign of C_Q means little. Q is 2.85783 for ²H, −25.58 for ¹⁷O, 772 for ¹¹⁵In, 107 for ⁷¹Ga and 122 for ⁶⁷Zn, in mb (Pyykkö, Mol. Phys. 116, 1328, 2018), the last good to 8%. The cores are frozen, so their polarisation is left out. Semicore r²SCAN frees the s and p shells under the metals' d shells, with their _sv_GW potentials at 520 eV. In, Ga and Zn count as bonded to O within 2.65, 2.35 and 2.5 Å, and to H within 2.45, 2.2 and 2.25, and H to O within 1.3. Against PySCF's r²SCAN with all electrons in 11 small molecules, the gradients at In, Ga and Zn were on average 10 to 12% too small with the usual potentials, and 2 to 4% with semicore ones, which free the next s and p shells. With either they were about 4% too small at O, and 3% too large at H. In four cells of amorphous InGaZnO₄, semicore potentials raised In's by 10%, Ga's by 9% and Zn's by 4%. No value here is corrected for that. In five defects' cells with the usual potentials, a cutoff of 600 eV or four k-points moved an element's in r²SCAN by under 1% on average. No larger cell was tried, and no second code has repeated a film. Against seven measured couplings of Zn, Ga and O in crystalline oxides and hydroxides, r²SCAN's median miss was 20%, which misses our bar of 15%, LAK's 20% and HSE06's 18%. r²SCAN's were 20 to 26% too small at three Ga, 43% at the one Zn, and up to 17% too large at three O. With semicore potentials, which we tried afterwards, its median miss was 18%. We found none at In or H, or in a film. The methods share their atoms, so they can agree on a difference that is only the sample's scatter."], "members": [{"member": "5.84 g/cm³, cooled at 10 K/ps", "note": "Over 8 values, with a standard error of about 0.06.", "r²SCAN": 3.62, "LAK": 3.39, "HSE06": 3.77, "semicore r²SCAN": 3.62}, {"member": "5.53 g/cm³, cooled at 10 K/ps", "note": "Over 8 values, with a standard error of about 0.04.", "r²SCAN": 3.87, "LAK": 3.6, "HSE06": 4.04, "semicore r²SCAN": 3.87}, {"member": "5.24 g/cm³, cooled at 10 K/ps", "note": "Over 8 values, with a standard error of about 0.05.", "r²SCAN": 4.07, "LAK": 3.77, "HSE06": 4.25, "semicore r²SCAN": 4.07}, {"member": "4.75 g/cm³, cooled at 10 K/ps", "note": "Over 8 values, with a standard error of about 0.05.", "r²SCAN": 4.28, "LAK": 3.96, "HSE06": 4.45, "semicore r²SCAN": 4.28}], "agreement": {"margin": 0.09, "all methods": {"on_each_member's_sign": {"agree": 4, "disagree": 0}, "on_each_pair's_order": {"agree": 6, "disagree": 0}}, "LAK against r²SCAN": {"on_each_member's_sign": {"agree": 4, "disagree": 0}, "on_each_pair's_order": {"agree": 6, "disagree": 0}, "mean_difference": -0.28, "mean_absolute_difference_as_percent_of_the_mean_size": 7.1, "mean_absolute_difference_in_changes_between_members_as_percent_of_their_mean_size": 13.8}, "HSE06 against r²SCAN": {"on_each_member's_sign": {"agree": 4, "disagree": 0}, "on_each_pair's_order": {"agree": 6, "disagree": 0}, "mean_difference": 0.167, "mean_absolute_difference_as_percent_of_the_mean_size": 4.2, "mean_absolute_difference_in_changes_between_members_as_percent_of_their_mean_size": 4.1}, "semicore r²SCAN against r²SCAN": {"on_each_member's_sign": {"agree": 4, "disagree": 0}, "on_each_pair's_order": {"agree": 6, "disagree": 0}, "mean_difference": 0.0, "mean_absolute_difference_as_percent_of_the_mean_size": 0.0, "mean_absolute_difference_in_changes_between_members_as_percent_of_their_mean_size": 0.0}}}, {"quantity": "the mean over a film of the mean size of ⁶⁷Zn's C_Q over a cell's atoms, in MHz", "methods_and_checks": ["Plane-wave PAW DFT in VASP 6.6.1, with the potentials In_d, Ga_d_GW, Zn, O and H, at 450 eV, in a periodic amorphous cell of about 72 metal atoms, made self-consistent at the one k-point (¼, ¼, ¼). Each run begins with a rough one in PBEsol, which in a charged cell gives a BRMIX warning, as it starts from neutral atoms. Every run is a single point at a structure that r²SCAN relaxed in our DFT code, in a cell that a learned potential had quenched. r²SCAN and LAK are meta-GGAs, and HSE06 is a screened hybrid. A quadrupole coupling, as NMR sees it, is C_Q = eQV_zz/h, where V_zz is the largest principal value in size of the electric field gradient at the nucleus, with the atoms at rest and no spin. η is that tensor's asymmetry, from 0 to 1, and near 1 the sign of C_Q means little. Q is 2.85783 for ²H, −25.58 for ¹⁷O, 772 for ¹¹⁵In, 107 for ⁷¹Ga and 122 for ⁶⁷Zn, in mb (Pyykkö, Mol. Phys. 116, 1328, 2018), the last good to 8%. The cores are frozen, so their polarisation is left out. Semicore r²SCAN frees the s and p shells under the metals' d shells, with their _sv_GW potentials at 520 eV. In, Ga and Zn count as bonded to O within 2.65, 2.35 and 2.5 Å, and to H within 2.45, 2.2 and 2.25, and H to O within 1.3. Against PySCF's r²SCAN with all electrons in 11 small molecules, the gradients at In, Ga and Zn were on average 10 to 12% too small with the usual potentials, and 2 to 4% with semicore ones, which free the next s and p shells. With either they were about 4% too small at O, and 3% too large at H. In four cells of amorphous InGaZnO₄, semicore potentials raised In's by 10%, Ga's by 9% and Zn's by 4%. No value here is corrected for that. In five defects' cells with the usual potentials, a cutoff of 600 eV or four k-points moved an element's in r²SCAN by under 1% on average. No larger cell was tried, and no second code has repeated a film. Against seven measured couplings of Zn, Ga and O in crystalline oxides and hydroxides, r²SCAN's median miss was 20%, which misses our bar of 15%, LAK's 20% and HSE06's 18%. r²SCAN's were 20 to 26% too small at three Ga, 43% at the one Zn, and up to 17% too large at three O. With semicore potentials, which we tried afterwards, its median miss was 18%. We found none at In or H, or in a film. The methods share their atoms, so they can agree on a difference that is only the sample's scatter."], "members": [{"member": "5.84 g/cm³, cooled at 10 K/ps", "note": "Over 8 values, with a standard error of about 0.5.", "r²SCAN": 22.2, "LAK": 22.6, "HSE06": 22.7, "semicore r²SCAN": 22.9}, {"member": "5.53 g/cm³, cooled at 10 K/ps", "note": "Over 8 values, with a standard error of about 0.6.", "r²SCAN": 23.7, "LAK": 24.0, "HSE06": 24.4, "semicore r²SCAN": 24.5}, {"member": "5.24 g/cm³, cooled at 10 K/ps", "note": "Over 8 values, with a standard error of about 0.8.", "r²SCAN": 25.6, "LAK": 26.0, "HSE06": 26.3, "semicore r²SCAN": 26.5}, {"member": "4.75 g/cm³, cooled at 10 K/ps", "note": "Over 8 values, with a standard error of about 0.9.", "r²SCAN": 27.8, "LAK": 28.1, "HSE06": 28.5, "semicore r²SCAN": 28.7}], "agreement": {"margin": 1.3, "all methods": {"on_each_member's_sign": {"agree": 4, "disagree": 0}, "on_each_pair's_order": {"agree": 6, "disagree": 0}}, "LAK against r²SCAN": {"on_each_member's_sign": {"agree": 4, "disagree": 0}, "on_each_pair's_order": {"agree": 6, "disagree": 0}, "mean_difference": 0.35, "mean_absolute_difference_as_percent_of_the_mean_size": 1.4, "mean_absolute_difference_in_changes_between_members_as_percent_of_their_mean_size": 2.1}, "HSE06 against r²SCAN": {"on_each_member's_sign": {"agree": 4, "disagree": 0}, "on_each_pair's_order": {"agree": 6, "disagree": 0}, "mean_difference": 0.65, "mean_absolute_difference_as_percent_of_the_mean_size": 2.6, "mean_absolute_difference_in_changes_between_members_as_percent_of_their_mean_size": 3.2}, "semicore r²SCAN against r²SCAN": {"on_each_member's_sign": {"agree": 4, "disagree": 0}, "on_each_pair's_order": {"agree": 6, "disagree": 0}, "mean_difference": 0.825, "mean_absolute_difference_as_percent_of_the_mean_size": 3.3, "mean_absolute_difference_in_changes_between_members_as_percent_of_their_mean_size": 3.7}}}, {"quantity": "the mean over a film of the mean size of ⁷¹Ga's C_Q over a cell's atoms, in MHz", "methods_and_checks": ["Plane-wave PAW DFT in VASP 6.6.1, with the potentials In_d, Ga_d_GW, Zn, O and H, at 450 eV, in a periodic amorphous cell of about 72 metal atoms, made self-consistent at the one k-point (¼, ¼, ¼). Each run begins with a rough one in PBEsol, which in a charged cell gives a BRMIX warning, as it starts from neutral atoms. Every run is a single point at a structure that r²SCAN relaxed in our DFT code, in a cell that a learned potential had quenched. r²SCAN and LAK are meta-GGAs, and HSE06 is a screened hybrid. A quadrupole coupling, as NMR sees it, is C_Q = eQV_zz/h, where V_zz is the largest principal value in size of the electric field gradient at the nucleus, with the atoms at rest and no spin. η is that tensor's asymmetry, from 0 to 1, and near 1 the sign of C_Q means little. Q is 2.85783 for ²H, −25.58 for ¹⁷O, 772 for ¹¹⁵In, 107 for ⁷¹Ga and 122 for ⁶⁷Zn, in mb (Pyykkö, Mol. Phys. 116, 1328, 2018), the last good to 8%. The cores are frozen, so their polarisation is left out. Semicore r²SCAN frees the s and p shells under the metals' d shells, with their _sv_GW potentials at 520 eV. In, Ga and Zn count as bonded to O within 2.65, 2.35 and 2.5 Å, and to H within 2.45, 2.2 and 2.25, and H to O within 1.3. Against PySCF's r²SCAN with all electrons in 11 small molecules, the gradients at In, Ga and Zn were on average 10 to 12% too small with the usual potentials, and 2 to 4% with semicore ones, which free the next s and p shells. With either they were about 4% too small at O, and 3% too large at H. In four cells of amorphous InGaZnO₄, semicore potentials raised In's by 10%, Ga's by 9% and Zn's by 4%. No value here is corrected for that. In five defects' cells with the usual potentials, a cutoff of 600 eV or four k-points moved an element's in r²SCAN by under 1% on average. No larger cell was tried, and no second code has repeated a film. Against seven measured couplings of Zn, Ga and O in crystalline oxides and hydroxides, r²SCAN's median miss was 20%, which misses our bar of 15%, LAK's 20% and HSE06's 18%. r²SCAN's were 20 to 26% too small at three Ga, 43% at the one Zn, and up to 17% too large at three O. With semicore potentials, which we tried afterwards, its median miss was 18%. We found none at In or H, or in a film. The methods share their atoms, so they can agree on a difference that is only the sample's scatter."], "members": [{"member": "5.84 g/cm³, cooled at 10 K/ps", "note": "Over 8 values, with a standard error of about 0.4.", "r²SCAN": 16.1, "LAK": 16.2, "HSE06": 16.8, "semicore r²SCAN": 17.6}, {"member": "5.53 g/cm³, cooled at 10 K/ps", "note": "Over 8 values, with a standard error of about 0.4.", "r²SCAN": 16.3, "LAK": 16.3, "HSE06": 16.9, "semicore r²SCAN": 17.7}, {"member": "5.24 g/cm³, cooled at 10 K/ps", "note": "Over 8 values, with a standard error of about 0.4.", "r²SCAN": 15.9, "LAK": 15.9, "HSE06": 16.5, "semicore r²SCAN": 17.3}, {"member": "4.75 g/cm³, cooled at 10 K/ps", "note": "Over 8 values, with a standard error of about 0.3.", "r²SCAN": 17.5, "LAK": 17.5, "HSE06": 18.2, "semicore r²SCAN": 19.0}], "agreement": {"margin": 0.6, "all methods": {"on_each_member's_sign": {"agree": 4, "disagree": 0}, "on_each_pair's_order": {"agree": 3, "disagree": 0, "too_close_to_tell": 3}}, "LAK against r²SCAN": {"on_each_member's_sign": {"agree": 4, "disagree": 0}, "on_each_pair's_order": {"agree": 3, "disagree": 0, "too_close_to_tell": 3}, "mean_difference": 0.025, "mean_absolute_difference_as_percent_of_the_mean_size": 0.2, "mean_absolute_difference_in_changes_between_members_as_percent_of_their_mean_size": 6.0}, "HSE06 against r²SCAN": {"on_each_member's_sign": {"agree": 4, "disagree": 0}, "on_each_pair's_order": {"agree": 3, "disagree": 0, "too_close_to_tell": 3}, "mean_difference": 0.65, "mean_absolute_difference_as_percent_of_the_mean_size": 4.0, "mean_absolute_difference_in_changes_between_members_as_percent_of_their_mean_size": 8.0}, "semicore r²SCAN against r²SCAN": {"on_each_member's_sign": {"agree": 4, "disagree": 0}, "on_each_pair's_order": {"agree": 3, "disagree": 0, "too_close_to_tell": 3}, "mean_difference": 1.45, "mean_absolute_difference_as_percent_of_the_mean_size": 8.8, "mean_absolute_difference_in_changes_between_members_as_percent_of_their_mean_size": 8.0}}}]}